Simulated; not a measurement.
{"material": "amorphous SiO₂/largely crystalline HfO₂ with an oxide layer of 50% Gd and 50% Nb", "family": "dipole layers between amorphous silica and largely crystalline hafnia", "design": {"dopant": "Nb", "codopant": "Gd", "share": 50}, "added_cations_1e14_per_cm2": {"Gd": 3.63, "Nb": 3.63}, "method": "Learned potentials made this structure. NEP89 quenched the two films, and PET-MAD relaxed them, and then, with every mass set to 25 u, melted the middle of the stack at 5000 K, held it at 3200 K for 4.5 ps, cooled it to 1400 K in 9 ps and then to 100 K, and relaxed it. r²SCAN in VASP at 420 eV (PAW, Γ point, dipole correction) then relaxed it for up to 12 steps, towards 0.12 eV/Å. Atoms tagged 0 stayed where the potentials put them, and those tagged 2 moved as one body. A threshold shift is the vacuum step of a blank, which is the same stack with a layer of HfO₂, less this stack's. The learned potential is poor for open 4f shells, so it melted Y in place of Gd, and only the DFT relaxation tells the two apart. There Gd is trivalent, with its 4f electrons held in the core, so their levels are left out of the gap. Our DFT code has no PAW file of Eu, Gd or Yb with 4f in the core, so VASP calculated these cells. The undoped ones are our DFT code's.", "check_against_measurements": "This method missed its check: for six elements, differences between mean shifts were 0.32 V off, where 0.25 was allowed and predicting no change gives 0.44. That supports a large change's direction, and not its size. The other quantities are unchecked. Measured with Gd alone, in other stacks: about −0.35 V from a cap of unknown dose, though +0.11 V without the gate's silicon overlayer (Caraveo-Frescas et al., Applied Physics Letters, 2012). No measured shift was compared for Nb.", "limits": "There is no silicon channel, gate metal or fixed charge, and the layer was put at the interface by hand. The potentials have no explicit long-range electrostatics. PET-MAD's energies favour large dipoles more than r²SCAN's do, so it probably exaggerates differences between layers. The slab's free faces can set its gap. The melt's height is fixed by an assumed volume for each oxide, which the added thickness mostly repeats.", "note": "This is one small glass. Its step scatters from glass to glass by 0.6 to 1.2 V, depending on the layer, so only the mean of many is a prediction. A state's shares are of its weight inside VASP's PAW spheres, and another division would give other shares.", "zero_of_the_shifts": "The blank only adds HfO₂ to HfO₂, which should shift nothing, yet its vacuum step lies 0.26 ± 0.05 V from that of the stack with no layer, for an unknown cause. So the zero of these shifts is unsure by about that much, and those from the blank were mostly more negative than the measured ones. This layer's mean shift is negative from the blank and positive from the stack with no layer, so the calculation doesn't show which way it moves a threshold.", "threshold_shift_of_all_cells_V": {"mean": -0.213, "standard_error": 0.074, "cells": 127, "mean_from_the_stack_with_no_layer": 0.05}, "r2SCAN": {"vacuum_step_hafnia_less_silica_eV": -1.036, "slab_gap_eV": 3.522, "highest_filled_state_shares": {"O": 0.93, "Si": 0.0, "Hf": 0.07, "Gd": 0.0, "Nb": 0.0}, "lowest_empty_state_shares": {"O": 0.14, "Si": 0.0, "Hf": 0.1, "Gd": 0.01, "Nb": 0.74}, "threshold_shift_V": -0.254, "largest_force_left_eV_per_angstrom": 0.195, "dopants": {"Gd": {"effective_coordination_number": 5.13, "oxygen_bond_angstrom": 2.283, "share_of_its_oxygens_on_Si": 0.32, "share_of_its_oxygens_on_Hf": 0.68}, "Nb": {"effective_coordination_number": 4.52, "oxygen_bond_angstrom": 1.928, "share_of_its_oxygens_on_Si": 0.15, "share_of_its_oxygens_on_Hf": 0.75}}, "Si_O_Si_bridges": 43, "oxygens_on_one_Si": 10, "O_O_bonds": 0}, "structure_from_the_learned_potentials": {"cell_angstrom": [10.5, 10.5, 30.0], "elements": "O Si O Si O O O Si Si Si Si O O O O O O O Si O O O O O O O O Si Si O O O Si Si Si Si O O O O O Si O Si Si O O Si O O O Si Si Si O O Si O O O O O O O O O O Si Si O O Si O O O Hf Hf O O O O Hf Hf O O Hf O O O Hf Hf O Hf O O O O O O Hf Hf Hf O Hf Hf O O O O O O O O O Hf Hf Hf O O O O Hf Hf O O O Hf O O Hf O Hf Hf O Hf O O O O Hf O O O O Gd O O Gd Nb O O O O O O O Nb Nb Nb O O O Gd O Gd O O O", "tags": "000111001000100001110011001000101100001100001110000111111100111110111110122111221122221221111121112222111211111111122221222222111121212122122222111111111111111111111111", "positions_angstrom": [[5.39, 8.342, 6.03], [2.246, 3.444, 6.113], [2.34, 6.485, 8.098], [3.591, 8.799, 11.187], [9.121, 5.165, 10.912], [2.599, 6.233, 17.371], [1.194, 2.421, 5.396], [0.856, 8.887, 6.612], [7.778, 4.499, 10.294], [4.861, 2.137, 6.728], [2.404, 6.354, 6.468], [0.125, 1.775, 7.721], [9.198, 9.859, 10.929], [1.341, 10.381, 6.174], [5.27, 7.155, 8.345], [6.27, 3.005, 6.74], [5.158, 4.375, 8.588], [3.059, 3.718, 10.065], [1.904, 0.86, 11.196], [5.157, 5.985, 13.259], [3.773, 2.955, 5.821], [7.704, 4.504, 8.624], [0.849, 10.433, 12.002], [3.61, 4.174, 12.558], [3.962, 6.274, 6.1], [1.108, 8.76, 8.209], [2.482, 8.005, 10.302], [6.443, 4.4, 7.593], [5.823, 9.786, 6.643], [7.312, 9.922, 6.054], [7.024, 0.51, 10.285], [1.628, 7.661, 5.874], [4.053, 4.958, 13.858], [6.608, 1.848, 11.076], [0.986, 2.712, 8.701], [5.941, 8.342, 9.201], [6.418, 5.698, 6.601], [5.719, 9.681, 8.272], [1.511, 9.885, 14.697], [9.268, 1.476, 12.658], [4.353, 1.982, 8.279], [0.433, 1.247, 6.218], [5.031, 0.62, 6.17], [8.786, 10.09, 6.607], [9.75, 10.485, 12.342], [5.05, 8.507, 10.543], [3.217, 10.4, 11.066], [1.553, 7.498, 9.111], [9.752, 8.802, 6.344], [9.444, 0.815, 5.755], [1.853, 4.984, 5.778], [2.467, 3.684, 11.583], [0.139, 5.127, 10.402], [6.761, 5.727, 12.768], [9.367, 9.55, 13.675], [2.145, 2.192, 12.105], [5.782, 0.664, 13.848], [5.227, 2.497, 10.584], [0.121, 3.906, 9.348], [8.699, 10.322, 8.222], [7.505, 8.421, 9.581], [6.658, 5.306, 11.176], [4.592, 4.062, 15.074], [0.393, 6.592, 9.779], [1.454, 1.553, 9.785], [2.088, 3.343, 7.712], [1.207, 4.728, 11.574], [8.141, 9.94, 9.723], [4.418, 3.166, 9.373], [7.752, 2.956, 10.792], [6.351, 1.747, 12.707], [5.295, 6.881, 6.743], [6.304, 0.687, 21.01], [7.886, 0.591, 24.6], [7.558, 9.341, 22.787], [5.483, 5.853, 20.355], [0.092, 2.394, 20.377], [0.39, 9.347, 19.182], [10.327, 0.596, 24.549], [5.029, 9.348, 22.59], [4.767, 4.124, 17.514], [7.711, 7.866, 18.344], [1.196, 4.091, 23.075], [2.635, 4.09, 24.602], [5.076, 7.596, 24.549], [9.032, 5.841, 24.175], [8.933, 7.342, 19.968], [7.886, 4.091, 24.604], [2.309, 2.341, 22.788], [7.343, 2.395, 20.452], [5.635, 9.426, 20.304], [3.905, 6.748, 19.504], [9.532, 9.593, 20.494], [1.09, 0.648, 20.951], [2.636, 0.59, 24.602], [8.979, 1.094, 20.521], [3.292, 1.506, 19.224], [9.468, 1.183, 15.614], [7.558, 2.342, 22.788], [3.78, 5.84, 24.177], [3.781, 9.34, 24.175], [6.446, 4.093, 23.077], [0.284, 6.776, 15.459], [9.934, 5.707, 20.454], [0.209, 2.357, 16.619], [2.308, 9.341, 22.787], [8.828, 9.128, 16.98], [6.224, 7.621, 20.993], [1.053, 4.166, 20.84], [9.008, 3.733, 20.214], [0.336, 1.835, 18.483], [6.49, 4.152, 21.004], [2.813, 9.85, 17.38], [0.158, 5.503, 18.462], [2.986, 4.535, 16.431], [1.195, 0.591, 23.076], [9.032, 2.342, 24.177], [10.327, 4.096, 24.546], [10.281, 2.348, 22.592], [2.448, 3.804, 18.288], [7.887, 7.591, 24.601], [1.196, 7.591, 23.074], [9.031, 9.341, 24.176], [2.636, 7.59, 24.6], [10.28, 9.35, 22.59], [10.279, 5.85, 22.59], [2.144, 10.338, 19.299], [3.891, 4.365, 20.334], [5.694, 9.752, 13.14], [5.518, 7.991, 14.101], [2.308, 5.84, 22.787], [2.278, 5.586, 19.417], [6.445, 7.591, 23.076], [0.998, 4.157, 16.046], [6.445, 0.591, 23.075], [6.062, 2.41, 18.956], [7.558, 5.84, 22.79], [10.327, 7.596, 24.546], [1.124, 6.812, 20.601], [3.781, 2.34, 24.177], [5.031, 2.347, 22.593], [5.076, 4.095, 24.548], [5.077, 0.593, 24.548], [5.029, 5.85, 22.592], [4.124, 7.87, 17.404], [2.055, 1.738, 16.1], [9.031, 3.869, 16.14], [6.535, 5.089, 16.514], [10.078, 5.563, 16.607], [3.67, 9.396, 19.998], [7.034, 0.921, 14.914], [8.392, 6.399, 16.906], [3.506, 8.166, 12.678], [7.172, 7.23, 13.117], [7.762, 9.48, 19.636], [4.376, 0.922, 14.629], [8.438, 9.898, 15.361], [2.886, 0.096, 15.596], [4.234, 3.048, 19.035], [6.903, 8.905, 15.282], [6.573, 6.066, 18.671], [3.753, 8.662, 15.278], [8.278, 2.618, 14.122], [5.854, 8.73, 18.361], [1.955, 7.78, 14.236], [5.45, 6.77, 15.927], [7.356, 4.587, 13.753], [2.827, 5.752, 14.566]]}, "structure_after_r2SCAN": {"cell_angstrom": [10.5, 10.5, 30.0], "elements": "O Si O Si O O O Si Si Si Si O O O O O O O Si O O O O O O O O Si Si O O O Si Si Si Si O O O O O Si O Si Si O O Si O O O Si Si Si O O Si O O O O O O O O O O Si Si O O Si O O O Hf Hf O O O O Hf Hf O O Hf O O O Hf Hf O Hf O O O O O O Hf Hf Hf O Hf Hf O O O O O O O O O Hf Hf Hf O O O O Hf Hf O O O Hf O O Hf O Hf Hf O Hf O O O O Hf O O O O Gd O O Gd Nb O O O O O O O Nb Nb Nb O O O Gd O Gd O O O", "tags": "000111001000100001110011001000101100001100001110000111111100111110111110122111221122221221111121112222111211111111122221222222111121212122122222111111111111111111111111", "positions_angstrom": [[5.39, 8.342, 6.03], [2.246, 3.444, 6.113], [2.34, 6.485, 8.098], [3.636, 8.881, 11.102], [9.154, 5.208, 10.926], [3.01, 6.73, 17.268], [1.194, 2.421, 5.396], [0.856, 8.887, 6.612], [7.824, 4.556, 10.266], [4.861, 2.137, 6.728], [2.404, 6.354, 6.468], [0.125, 1.775, 7.721], [9.321, 9.804, 10.863], [1.341, 10.381, 6.174], [5.27, 7.155, 8.345], [6.27, 3.005, 6.74], [5.158, 4.375, 8.588], [3.102, 3.723, 10.072], [2.041, 0.916, 11.154], [5.274, 6.244, 13.083], [3.773, 2.955, 5.821], [7.704, 4.504, 8.624], [1.019, 10.424, 11.912], [3.61, 4.416, 12.512], [3.962, 6.274, 6.1], [1.108, 8.76, 8.209], [2.508, 8.042, 10.28], [6.443, 4.4, 7.593], [5.823, 9.786, 6.643], [7.312, 9.922, 6.054], [7.128, 0.532, 10.317], [1.628, 7.661, 5.874], [4.14, 5.285, 13.732], [6.728, 1.914, 11.031], [0.986, 2.712, 8.701], [5.941, 8.342, 9.201], [6.418, 5.698, 6.601], [5.719, 9.681, 8.272], [1.739, 10.395, 14.677], [9.392, 1.488, 12.457], [4.353, 1.982, 8.279], [0.433, 1.247, 6.218], [5.031, 0.62, 6.17], [8.786, 10.09, 6.607], [9.916, 10.498, 12.221], [5.098, 8.516, 10.54], [3.338, 10.482, 10.9], [1.553, 7.498, 9.111], [9.752, 8.802, 6.344], [9.444, 0.815, 5.755], [1.853, 4.984, 5.778], [2.534, 3.732, 11.595], [0.165, 5.115, 10.411], [6.87, 5.963, 12.652], [9.686, 9.605, 13.595], [2.319, 2.212, 12.113], [6.023, 0.965, 13.818], [5.321, 2.515, 10.55], [0.121, 3.906, 9.348], [8.699, 10.322, 8.222], [7.512, 8.422, 9.573], [6.707, 5.384, 11.107], [4.69, 4.374, 14.924], [0.43, 6.582, 9.805], [1.483, 1.608, 9.796], [2.088, 3.343, 7.712], [1.186, 4.659, 11.591], [8.188, 9.922, 9.727], [4.446, 3.16, 9.376], [7.871, 3.01, 10.723], [6.564, 2.023, 12.662], [5.295, 6.881, 6.743], [6.868, 1.402, 20.808], [8.483, 1.31, 24.393], [8.155, 10.06, 22.579], [5.925, 6.514, 20.229], [0.64, 3.077, 20.184], [0.879, 10.084, 19.099], [10.924, 1.315, 24.342], [5.626, 10.066, 22.383], [5.164, 4.674, 17.308], [8.105, 8.404, 18.263], [1.793, 4.81, 22.868], [3.232, 4.809, 24.395], [5.674, 8.315, 24.341], [9.629, 6.56, 23.968], [9.416, 7.991, 19.836], [8.483, 4.81, 24.397], [2.906, 3.06, 22.58], [7.921, 3.105, 20.274], [6.178, 10.124, 20.132], [4.336, 7.364, 19.399], [9.964, 10.247, 20.338], [1.792, 1.473, 20.754], [3.233, 1.309, 24.394], [9.549, 1.751, 20.418], [3.97, 1.975, 18.886], [9.771, 1.582, 15.365], [8.155, 3.062, 22.581], [4.378, 6.56, 23.969], [4.378, 10.059, 23.968], [7.043, 4.812, 22.869], [0.525, 7.255, 15.383], [10.436, 6.383, 20.322], [0.454, 2.817, 16.401], [2.905, 10.06, 22.58], [9.182, 9.554, 16.878], [6.762, 8.299, 20.782], [1.598, 4.85, 20.69], [9.557, 4.421, 20.127], [0.588, 2.548, 18.283], [7.036, 4.849, 20.819], [3.219, 10.272, 17.329], [0.604, 6.073, 18.379], [3.3, 5.002, 16.351], [1.792, 1.31, 22.869], [9.629, 3.061, 23.97], [10.924, 4.816, 24.338], [10.878, 3.067, 22.384], [2.902, 4.313, 18.245], [8.484, 8.31, 24.394], [1.793, 8.31, 22.866], [9.628, 10.06, 23.969], [3.233, 8.309, 24.392], [10.877, 10.069, 22.382], [10.877, 6.569, 22.383], [2.723, 10.912, 19.229], [4.423, 4.98, 20.19], [5.855, 10.081, 13.067], [5.706, 8.282, 13.943], [2.905, 6.559, 22.58], [2.759, 6.158, 19.303], [7.043, 8.31, 22.868], [1.321, 4.611, 15.984], [7.042, 1.31, 22.868], [6.706, 3.17, 18.735], [8.156, 6.559, 22.582], [10.924, 8.315, 24.339], [1.631, 7.482, 20.39], [4.378, 3.059, 23.97], [5.628, 3.066, 22.386], [5.673, 4.814, 24.341], [5.674, 1.312, 24.34], [5.627, 6.569, 22.384], [4.621, 8.325, 17.268], [2.352, 2.229, 16.026], [9.341, 4.307, 16.006], [6.982, 5.49, 16.303], [10.42, 6.002, 16.554], [4.21, 9.982, 19.946], [7.325, 1.215, 14.818], [8.731, 6.854, 16.857], [3.657, 8.392, 12.626], [7.292, 7.491, 12.869], [8.238, 10.132, 19.442], [4.682, 1.364, 14.61], [8.738, 10.213, 15.213], [3.176, 0.561, 15.564], [4.792, 3.629, 18.879], [7.223, 9.169, 15.071], [6.888, 6.7, 18.494], [4.034, 9.099, 15.15], [8.555, 2.886, 13.876], [6.31, 9.377, 18.205], [2.11, 8.273, 14.186], [5.764, 7.132, 15.682], [7.506, 4.91, 13.718], [3.023, 6.189, 14.477]]}, "run_times": ["melt and quench of 2 cells with the learned potential PET-MAD, 64 runs (168 atoms): 2,176 to 6,065 s each on 4 vCPUs (AMD EPYC, Intel Xeon).", "r²SCAN relaxation in VASP, 128 runs (168 atoms): 936 to 8,833 s each on 16 vCPUs (AMD EPYC, Intel Xeon).", "HSE06 single point in VASP, 4 runs (168 atoms): 1,689 to 2,091 s each on 16 vCPUs (AMD EPYC)."]}